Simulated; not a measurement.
{"formula": "Hg3ZnS4", "space_group": "P-43m", "property": "quasiparticle band gap", "method": {"name": "G₀W₀ from r²SCAN, without phonons or spin–orbit coupling, but for the values that name the coupling", "program": "dft", "known_error": "In our tests on 16 semiconductors with heavy atoms, none an oxide, G₀W₀ from r²SCAN missed the measured band gap by 0.2 eV on average without spin–orbit coupling, and by 0.13 with it."}, "notes": ["For the gap with spin–orbit coupling, each band edge is moved as the coupling moves it in r²SCAN.", "The DFT code gives the quasiparticle levels, and our own scripts extrapolate them in plane waves and k-points and interpolate them onto a denser mesh of k-points."], "structure": {"cell": {"a": 5.757}, "sites": [["Hg", "3c", 0, 0.5, 0.5], ["Zn", "1a", 0, 0, 0], ["S", "4e", 0.2343, 0.2343, 0.2343]], "relaxed_in": "r²SCAN+rVV10", "starting_structure": "a calculated one from the Alexandria database"}, "values": {"band_gap_eV": 0.93, "gap_type": "direct", "valence_top_at": "Γ", "conduction_bottom_at": "Γ", "least_direct_gap_eV": 0.93, "numerical_error_eV": 0.08, "quasiparticle_weight_at_valence_top": 0.7, "quasiparticle_weight_at_conduction_bottom": 0.74, "gap_between_the_same_states_in_r²SCAN_eV": 0.44, "gap_between_the_same_states_with_bare_exchange_eV": 6.3, "band_gap_with_spin_orbit_eV": 0.9, "least_direct_gap_with_spin_orbit_eV": 0.9}, "ground_state": {"method": "r²SCAN+rVV10", "program": "dft", "energy_above_hull_meV_per_atom": 42, "band_gap_eV": 0.4, "band_gap_with_spin_orbit_eV": 0.36, "magnetic_order": "none"}, "notes_on_the_results": {"notes": ["G₀W₀ starts from r²SCAN without rVV10, whose gap on this structure is 0.44 eV.", "On 64 k-points, with the screening and the empty bands cut off at 100 eV, G₀W₀'s gap is an unconverged 0.76 eV. Extrapolating the mesh, from 32 and 64 points, changes that by +0.07 eV. Extrapolating the basis, by runs with harder PAW files and cutoffs of up to 260 eV on a coarser mesh, and by a remainder that is fitted to higher cutoffs in small cells, changes it by +0.11 eV. The numerical error is about ±0.08 eV, mostly from the k-mesh.", "With the coupling, r²SCAN's least direct gap is 0.40 eV. Its bands are taken not to be inverted, since the states on the gap's two sides don't exchange their weights on the elements."]}, "run_times": {"this_property": ["G₀W₀@r²SCAN quasiparticle energies with their ground state, 6 runs (8 atoms): from 5 s (4 k-points, 481 bands, 100 eV screening cutoff) to 37 s (4×4×4 k-mesh, 481 bands, 100 eV screening cutoff) on 4 vCPUs (AMD EPYC), summing to 1.9 min.", "r²SCAN+rVV10 single point with band energies (8 atoms, 128 k-points, bands at 6 k-points): 5 s on 4 vCPUs (Intel Xeon 6975P-C).", "r²SCAN single point, 2 runs (8 atoms): 4 s (54 k-points) and 6 s (256 k-points) on 4 vCPUs (AMD EPYC).", "r²SCAN single point with band energies, 3 runs (8 atoms): from 5 s (128 k-points, bands at 2 k-points) to 12 s (128 k-points, bands at 48 k-points) on 4 vCPUs, summing to 23 s.", "r²SCAN+SOC single point with band energies (8 atoms, 5×5×5 k-mesh, with a search for the band edges over many further k-points): 9 s on 16 vCPUs (AMD EPYC).", "r²SCAN+SOC single point with band energies (8 atoms, 5×5×5 k-mesh, bands at 7 k-points): 23 s on 4 vCPUs (Intel Xeon Platinum 8259CL).", "Together these used 14 vCPU-minutes."]}}